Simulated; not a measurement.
{"material": "Fd-3m TiW(100) [bcc (100)] on P6₃/mmc Pm(0001)", "family": "joints between two conductors", "design": {"substrate": "Pm", "film": "TiW", "fit": 1}, "method": "One abrupt interface between two stoichiometric slabs in vacuum, at 0 K, with the film strained to the substrate. Indices are on the axes of each space group's standard setting. Each crystal was relaxed beforehand in r²SCAN+rVV10 in VASP. The learned potential PET-MAD ranked its faces and endings, and with D3 chose the arrangement, and but for magnetic metals and some other magnets set the film's thinning and inner displacements and each slab's far face, which DFT holds as they are. r²SCAN+rVV10 in our DFT code (PAW, 480 eV, dipole correction) relaxed up to 6 Å on each side of the interface, and the same atoms of each slab alone, for up to three pairs of endings. The values are those of the pair with the highest work of separation less the cost of its two cuts, which is the potential's less what the bare slabs gain in DFT.", "check_against_measurements": {"summary": "The works were compared with published values for 30 pairs. The 6 pairs of solid elements, whose values rest on estimated surface energies, were 0.27 J/m² off (root mean square), but the 24 of a metal on a carbide, nitride or boride, mostly measured as liquid drops and then raised by 28% (the median by which the solid metals' calculated surface energies exceed their liquids' measured surface tensions), were 1.3 J/m² too high on average, and their differences hardly beat predicting none (1.15 against 1.26 J/m²). The work functions of 41 faces, nearly all of elements, were 0.31 eV off, and 0.11 eV too low on average. Works between other compounds, and the distance, are unchecked. About a fifth of the library was added after this comparison: most of its magnets, ordered alloys and semimetals, every crystal of over 24 atoms, and those with Pr, Nd or a noble gas.", "properties": {"work of separation": {"bar": "missed, with an error in a change of 1.18 J/m², against a bar of 0.45 and 1.44 for predicting no change", "least_change_taken_as_resolved": "1.45 J/m²"}, "contact potential": {"bar": "missed, with an error in a change of 0.41 eV, against a bar of 0.30 and 0.82 for predicting no change", "least_change_taken_as_resolved": "0.45 eV"}}}, "warnings": ["The 4f electrons of Pm are held in the core, as for a trivalent atom, by pslibrary's PAW files with an added f projector that was set by agreement with VASP.", "TiW is a small ordered cell, which stands for a crystal whose mixed atoms are usually disordered.", "Nothing tests how far the two crystals would react in time, or whether this interface could be grown. Other faces, endings or oxygen contents can give very different values."], "caution": "Some of these results are doubtful; see the notes after them.", "substrate": {"formula": "Pm", "space_group": "P6_3/mmc", "lattice_lengths_A": [3.66, 3.66, 11.747], "face": "(0001)", "cells_in_the_ending": 1, "outer_planes_before_relaxing": "Pm, Pm at 2.9 Å", "bare_work_function_eV": 3.36}, "film": {"formula": "TiW", "space_group": "Fd-3m", "lattice_lengths_A": [6.341, 6.341, 6.341], "face": "(100)", "cells_in_the_ending": 1, "outer_planes_before_relaxing": "TiW, TiW at 1.6 Å", "on_the_relaxed_bare_face": "each element's outermost atom lies at a depth of 0.0 Å for Ti and 0.2 Å for W", "note": "The lattice lengths are the unstrained crystal's, and the bare levels the strained film's.", "bare_work_function_eV": 3.99}, "fit": "3 cells of TiW(100) on 5 of Pm(0001), with [001] along [1-100], in 58.0 Å² and 68 atoms; the film is strained by +0.0% and −3.8% in the plane and +2.5% along its normal", "values": {"work_of_separation_J_per_m2": 2.7, "shortest_distance_across_A": 2.92, "contact_potential_eV": 0.63}, "standard_errors": {}, "definitions": {"work_of_separation_J_per_m2": "The energy to part the interface into two relaxed slabs, with the film still strained.", "shortest_distance_across_A": "The shortest distance between an atom of the substrate and one of the film.", "contact_potential_eV": "The film's work function less the substrate's, on the bare faces that join."}, "search": ["the learned potential PET-MAD, with D3's dispersion, relaxed 32 placings, and has a work of separation of 2.84 J/m² for this one", "Pm ends, before relaxing and in one cell of its face, in Pm, Pm at 2.9 Å", "TiW ends, before relaxing and in one cell of its face, in TiW, TiW at 1.6 Å", "TiW's indices are on its ordered cell's axes, and its (100) is the (100) face of its parent bcc", "the potential has no spin, and was given La in place of Pm"], "other_endings": [], "bonding": "shortest distance across 2.92 Å (W–Pm, the film's atom first); contacts within 1.17 times their covalent radii and 0.7 Å of both atoms' shortest: W–Pm 13.8 per nm² at 2.92–3.56 Å, Ti–Pm 15.5 per nm² at 2.94–3.55 Å", "structure": {"cell_A": [[0.0, 6.34, 0.0], [-9.151, -3.17, 0.0], [0.0, 0.0, 35.84]], "symbols": "Pm Pm Pm Pm Pm Pm Pm Pm Pm Pm Pm Pm Pm Pm Pm Pm Pm Pm Pm Pm Ti W Ti W Ti W Ti W Ti W Ti W Ti W Ti W Ti W Ti W Ti W Ti W Ti W Ti W Ti W Ti W Ti W Ti W Ti W Ti W Ti W Ti W Ti W Ti W", "substrate_atoms": 20, "positions_from_the_learned_potential_A": [[-7.31, 2.11, 6.72], [-7.3, -0.01, 9.57], [-6.74, 1.91, 12.24], [-0.42, 3.8, 15.49], [-3.65, 2.11, 6.72], [-3.64, -0.01, 9.57], [-3.02, 1.86, 12.62], [-6.0, 0.39, 15.59], [-5.48, -1.06, 6.72], [-5.47, 3.16, 9.57], [-4.97, -1.31, 12.5], [-7.11, 3.51, 15.51], [-9.14, -1.06, 6.72], [-9.13, 3.16, 9.57], [-8.62, -1.32, 12.84], [-1.94, 0.51, 15.74], [-1.82, 5.28, 6.72], [-1.81, 3.16, 9.57], [-1.32, 5.01, 12.28], [-3.82, 3.65, 15.2], [-3.72, 0.43, 29.12], [-0.66, 0.44, 28.86], [-2.19, 2.02, 27.48], [-2.19, 5.19, 27.47], [-0.67, 0.43, 25.87], [-3.72, 0.43, 25.83], [-2.19, 5.19, 24.23], [-2.19, 2.02, 24.23], [-3.72, 0.43, 22.63], [-0.66, 0.43, 22.61], [-2.18, 2.0, 21.01], [-2.18, 5.19, 21.01], [-0.69, 0.42, 19.35], [-3.71, 0.43, 19.43], [-2.32, 5.02, 17.83], [-2.2, 2.12, 17.98], [-0.67, 3.6, 29.12], [-6.76, 0.44, 28.86], [-8.29, 2.02, 27.48], [-8.29, -1.15, 27.47], [-6.77, 0.43, 25.87], [-0.67, 3.6, 25.83], [-8.29, -1.15, 24.23], [-8.29, 2.02, 24.23], [-0.66, 3.6, 22.62], [-6.78, 0.43, 22.61], [-8.28, 2.02, 20.95], [-8.29, -1.16, 20.97], [-6.75, 0.42, 19.3], [-0.64, 3.62, 19.37], [-8.35, -1.18, 17.73], [-8.3, 2.03, 17.83], [-6.77, 3.6, 29.12], [-3.71, 3.61, 28.86], [-5.24, -1.15, 27.48], [-5.24, 2.02, 27.47], [-3.72, 3.6, 25.87], [-6.77, 3.6, 25.83], [-5.24, 2.02, 24.23], [-5.24, -1.15, 24.23], [-6.77, 3.6, 22.61], [-3.72, 3.6, 22.63], [-5.27, -1.14, 20.99], [-5.26, 2.01, 21.0], [-3.74, 3.61, 19.49], [-6.79, 3.58, 19.33], [-5.11, 2.09, 17.77], [-5.2, -1.17, 17.91]], "relaxed_positions_A": [[-7.31, 2.11, 6.72], [-7.3, -0.01, 9.57], [-7.33, 2.0, 12.46], [-0.18, 4.26, 15.53], [-3.65, 2.11, 6.72], [-3.64, -0.01, 9.57], [-3.67, 2.0, 12.56], [-5.79, 0.88, 15.62], [-5.48, -1.06, 6.72], [-5.47, 3.16, 9.57], [-5.47, -1.13, 12.42], [-7.0, 4.07, 15.53], [-9.14, -1.06, 6.72], [-9.13, 3.16, 9.57], [-9.13, -1.14, 12.64], [-1.81, 1.04, 15.63], [-1.82, 5.28, 6.72], [-1.81, 3.16, 9.57], [-1.81, 5.23, 12.42], [-3.65, 4.22, 15.35], [-3.63, 0.91, 29.21], [-0.57, 0.92, 28.95], [-2.1, 2.5, 27.56], [-2.1, 5.67, 27.55], [-0.58, 0.92, 25.95], [-3.63, 0.92, 25.92], [-2.1, 5.67, 24.31], [-2.1, 2.5, 24.31], [-3.63, 0.92, 22.71], [-0.57, 0.91, 22.7], [-2.09, 2.48, 21.08], [-2.1, 5.68, 21.09], [-0.64, 0.89, 19.47], [-3.64, 0.91, 19.47], [-2.14, 5.47, 17.84], [-2.11, 2.65, 18.05], [-0.58, 4.08, 29.21], [-6.67, 0.92, 28.95], [-8.2, 2.5, 27.56], [-8.2, -0.67, 27.55], [-6.68, 0.92, 25.95], [-0.58, 4.09, 25.92], [-8.2, -0.67, 24.31], [-8.2, 2.5, 24.31], [-0.57, 4.08, 22.69], [-6.68, 0.91, 22.7], [-8.18, 2.49, 21.03], [-8.19, -0.66, 21.04], [-6.67, 0.89, 19.29], [-0.53, 4.1, 19.48], [-8.42, -0.88, 17.77], [-8.21, 2.6, 17.95], [-6.68, 4.08, 29.21], [-3.62, 4.09, 28.95], [-5.15, -0.67, 27.56], [-5.15, 2.5, 27.55], [-3.63, 4.09, 25.95], [-6.68, 4.09, 25.92], [-5.15, 2.5, 24.31], [-5.15, -0.67, 24.31], [-6.68, 4.09, 22.68], [-3.63, 4.09, 22.71], [-5.18, -0.64, 21.05], [-5.17, 2.47, 21.06], [-3.63, 4.1, 19.56], [-6.7, 4.07, 19.44], [-5.03, 2.7, 17.83], [-5.07, -0.79, 17.98]], "largest_force_eV_per_A": 0.058}, "notes_on_the_results": {"warnings": ["The joined cell has rearranged, moving an atom of Pm in Pm by 2.3 Å, and another search could end elsewhere."]}, "run_times": ["structure search with the learned potential PET-MAD and D3 (68 atoms): 99 s on 16 vCPUs (Intel Xeon).", "r²SCAN+rVV10 relaxation of a slab in our DFT code, 3 runs (48 to 68 atoms): 82 to 614 s each on 16 vCPUs (Intel Xeon).", "r²SCAN+rVV10 single point of a slab in our DFT code, 3 runs (20 to 68 atoms): 53 to 218 s each on 16 vCPUs (Intel Xeon).", "r²SCAN+rVV10 relaxation of a slab in our DFT code (20 atoms): 272 s on 16 vCPUs (Intel Xeon)."]}